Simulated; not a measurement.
{"formula": "Dy", "space_group": "P6_3/mmc", "property": "the elastic constants, and the bulk, shear and Young's moduli", "method": {"name": "small strains, starting from the crystal as relaxed in MS2", "program": "VASP 6.6.1", "run_in": "MS2", "as_run": ["VASP strained the relaxed crystal, in MS2."], "in_general": "The cell is strained slightly along each independent direction, its atoms are relaxed, and the elastic constants are read from the stresses, in the ground state's own method and magnetic order. The moduli are Hill's means for a dense polycrystal at 0 K. They say how a perfect crystal gives at first, and nothing of when it yields or breaks. Our DFT code, VASP or ABINIT gives the forces and stresses, and our own scripts fit the constants to them. Outside our DFT code they also relax the atoms, and they correct VASP's stress for its cutoff.", "caveats": ["Our PAW files hold the 4f electrons of Dy in the core, as those of a trivalent ion, so its 4f moments and levels are left out unless a method treats that shell by name."]}, "notes": ["VASP strained the relaxed crystal, in MS2."], "structure": {"cell": {"a": 3.562, "c": 5.541}, "sites": [["Dy", "2c", "1/3", "2/3", 0.25]], "relaxed_in": "MS2", "starting_structure": "a measured one from the Crystallography Open Database"}, "values": {"bulk_modulus_in_GPa": 41, "shear_modulus_in_GPa": 27, "Young's_modulus_in_GPa": 66}, "notes_on_the_results": {"notes": ["Elastic constants in GPa (atoms relaxed under strains of about 2%, x along a and y in the plane of a and b): C₁₁ = 72.2, C₁₂ = 18.9, C₁₃ = 26.5, C₃₃ = 88.6, C₄₄ = 26.3.", "A polycrystal, by Hill's mean: bulk modulus 41.5 GPa, shear modulus 26.6 GPa, Young's modulus 65.6 GPa, Poisson's ratio 0.24."]}, "run_times": {"this_calculation": ["The learned potential PET-OMat, finite-difference Hessian to precondition DFT's relaxation, 4 runs (2 atoms): 1 to 7 s each on 4 vCPUs (AMD EPYC), summing to 16 s.", "VASP, MS2 relaxation in a fixed cell for the elastic constants, 2 runs (2 atoms, 7,935 k-points, 1 step): 53 to 67 s each on 16 vCPUs (AMD EPYC).", "VASP, MS2 relaxation in a fixed cell for the elastic constants, 2 runs (2 atoms, 7,935 k-points, 3 steps): 8.6 to 15 min each on 32 vCPUs (AMD EPYC).", "Together these used 13 vCPU-hours."]}}